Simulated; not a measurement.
{"formula": "AgCuF3", "space_group": "P2_1/c", "property": "band gap and magnetic moments under pressure", "method": {"name": "r²SCAN, from cells of slightly less and more volume with the shape and atoms relaxed, at 0 K", "program": "dft", "known_error": "In our tests of r²SCAN on nine mostly stiff crystals without moments, the gap's dE/d ln V was on average 1.0 eV from the measured one and its dE/dP 7 meV per GPa, though a soft crystal's error per GPa can be many times that, and those tests say nothing of a magnet's slopes."}, "notes": ["The remaining notes are on the crystal's structure and ground state.", "r²SCAN can choose the wrong magnetic order, or give one to a crystal that really has none."], "caution": "The crystal's structure or ground state is in some doubt; see the notes after the results.", "structure": {"cell": {"a": 7.039, "b": 5.565, "c": 7.062, "beta": 113.72}, "sites": [["Ag", "4e", 0.094, 0.2158, 0.103], ["Cu", "4e", 0.4105, 0.7464, 0.8859], ["F", "4e", 0.1386, 0.642, 0.2381], ["F", "4e", 0.3195, 0.123, 0.4612], ["F", "4e", 0.4125, 0.5986, 0.6356]], "relaxed_in": "r²SCAN", "starting_structure": "a calculated one from the Alexandria database"}, "values": {"gap_slope_with_pressure_meV_per_GPa": -34.1, "gap_slope_with_log_volume_eV": 2.37, "least_direct_gap_slope_with_log_volume_eV": 2.48, "log_moment_slope_with_log_volume": 0.06, "hydrostatic_bulk_modulus_GPa": 69.5}, "ground_state": {"method": "r²SCAN", "program": "dft", "energy_above_hull_meV_per_atom": 1, "band_gap_eV": 1.34, "magnetic_order": "antiferromagnetic"}, "notes_on_the_results": {"notes": ["With 2% less and more volume (steps of 0.02 in ln V), and the shape and atoms relaxed, in the same magnetic order, the pressure changes by +1.50 and −1.28 GPa, which is a bulk modulus of 69.5 GPa. Each 1% of volume changes a by 0.35%, b by 0.56% and c by 0.08%, and the angles too.", "The r²SCAN gap changes by −50 meV when squeezed and by +45 meV when stretched, so dE/d ln V is 2.37 eV and dE/dP is −34.1 meV per GPa.", "The least direct gap changes by −52 meV when squeezed and by +48 meV when stretched, so its dE/d ln V is 2.48 eV and its dE/dP is −35.7 meV per GPa.", "The integral of the spin density's size, which is 0.20 μB per atom, changes by −0.14% when squeezed and by +0.11% when stretched, so d ln m/d ln V is 0.06.", "The remaining notes are on the crystal's structure and ground state.", "Without a U, the gap in r²SCAN of a compound with moments on an open d shell can be several times too narrow."]}, "run_times": {"this_property": ["r²SCAN relaxation in a fixed cell, 7 runs (20 atoms, 160 k-points, spin-polarised): from 41 s (2 steps) to 2.9 min (5 steps) on 16 vCPUs, summing to 13 min.", "r²SCAN single point with band energies, 3 runs (20 atoms, 160 k-points, spin-polarised): from 42 s (bands at 63 k-points) to 53 s (bands at 62 k-points) on 16 vCPUs (Intel Xeon), summing to 2.4 min.", "Together these used 4.1 vCPU-hours."]}}